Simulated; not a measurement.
{"material": "amorphous Mg₀.₆Ba₀.₄O₁ on Si", "family": "amorphous insulators on silicon, germanium and other cubic channels", "design": {"channel": "Si", "host": "Mg", "guest": "Ba", "share": 0.4, "nitrogen": 0}, "what": "one periodic stack of amorphous Mg₀.₆Ba₀.₄O₁ and Si(001), with two interfaces", "formula": "Ba24Mg36O76Si88", "method": "A stack is periodic, with two abrupt interfaces on Si(001), and has no native oxide, interlayer, hydrogen or fixed charge. The insulator has just enough extra anions to take the electrons of the faces' cut bonds. The insulator was melted and quenched between the faces by the learned potential PET-MAD, with every mass set to 25 u, under restraints that keep the channel whole, its back bonds free of anions, the anions apart and the film unpolarised. Then r²SCAN relaxed it for up to about eight steps at one k-point, with the channel's inner planes held, and lined up the two sides by the potentials at their atoms. The insulator's edges are medians over 6 cells of the glass alone, which PET-MAD quenched and r²SCAN relaxed. They are from PBE0 with 1/ε∞ of exact exchange, in one snapshot of PET-MAD's zero-point and 300 K vibrations. The channel's edges are HSE06's at r²SCAN's lattice, with the valence edge raised as spin–orbit coupling raises r²SCAN's. The code is our DFT code, but for the channel's lattice and spin–orbit shift and the glass's ε∞, which are VASP's.", "check_against_measurements": {"summary": "This method failed its check, against internal photoemission from one group on 12 channels and photoemission from seven groups on silicon. Between channels, a change in the insulator's conduction edge over the channel's valence edge was 0.68 eV off (root mean square), where 0.5 was allowed and predicting no change gives 0.70. A change of insulator was 0.69 eV off for electrons, against 0.64, and 0.87 for holes, against 0.92. Without silica, both were about twice as far off as predicting no change. Against internal photoemission, the conduction edges of insulators other than silica lay 0.5 eV too low on silicon, on average, and 0.5 eV too high on germanium. Barriers for holes were 0.7 eV too high on average, and Al₂O₃'s and HfO₂'s on silicon 0.9 to 2.3 eV too high. Nine of the alloy channels weren't compared, SiGe among them. The channel's gap, which the barrier for electrons subtracts, is unchecked, as are the density, the permittivity and the bonds.", "properties": {}}, "caveats": ["The potential feels no long-range field, and it sets where the ions near the interface end up, and so the interface's dipole. Melting eight pairs again in r²SCAN moved their mean barriers by up to 0.7 eV, and the standard errors leave that out.", "A stack has a gap if r²SCAN gives it over 0.3 eV at its one k-point. The others are averaged in, and the mean is unsound if they are the majority.", "By our own rule, a cell is partly crystallised if its cations' strongest Bragg peak is over half a perfect crystal's. Glassy ones have 0.15 to 0.4 of it, and some lie between.", "The hybrid's gaps of these glasses can miss those of real films by about 2 eV either way. Silica's is 9.9 eV against a measured 8.9 (Afanas'ev and Stesmans, 2000)."], "against_photoemission": "This very pair wasn't compared. In the check's MgO on Si, the insulator's conduction edge over the channel's valence edge is 0.80 eV below one group's measured value, and the barrier for holes is 0.31 eV above what follows from that group's gap of the insulator. This design may miss by another amount.", "this_stack": {"electron_barrier_ev": 1.073, "hole_barrier_ev": 2.708, "r2scan_gap_at_one_k_point_ev": 1.259}, "mean_of_all_stacks": {"electron_barrier_ev": 1.052, "hole_barrier_ev": 2.729, "percent_with_a_gap": 90.0}, "partly_crystallised": false, "strongest_bragg_peak_of_the_cations": 0.176, "mean_atom_of_the_channel_faces": {"bonds_to_insulator_anions": 2.0, "bonds_to_insulator_cations": 0.062, "bonds_along_the_face": 0.0, "share_with_under_four_bonds": 0.0}, "largest_force_left_ev_angstrom": 0.101, "quench_ps": 13.8, "structure_from_learned_potential": {"lattice_angstrom": [[10.88, 0.0, 0.0], [0.0, 10.88, 0.0], [0.0, 0.0, 35.576]], "sites_fractional": [["Si", 0.0384, 0.0118, 0.3871], ["Si", 0.2463, 0.2252, 0.3849], ["Si", 0.9678, 0.4715, 0.3885], ["Si", 0.2831, 0.7622, 0.375], ["Si", 0.4922, 0.9866, 0.3733], ["Si", 0.7558, 0.2637, 0.3818], ["Si", 0.5216, 0.5159, 0.3803], ["Si", 0.7317, 0.7224, 0.3867], ["Si", 0.1253, 0.3732, 0.3506], ["Si", 0.3753, 0.1289, 0.3407], ["Si", 0.1292, 0.8745, 0.3436], ["Si", 0.3832, 0.616, 0.3402], ["Si", 0.6306, 0.3784, 0.3419], ["Si", 0.881, 0.1181, 0.3495], ["Si", 0.6401, 0.8691, 0.3438], ["Si", 0.8745, 0.6179, 0.3472], ["Si", 0.001, 0.249, 0.309], ["Si", 0.2497, 0.0, 0.3043], ["Si", 0.9978, 0.7476, 0.3077], ["Si", 0.2448, 0.4938, 0.3071], ["Si", 0.5025, 0.2543, 0.3049], ["Si", 0.7581, 0.0016, 0.3071], ["Si", 0.5055, 0.7513, 0.3049], ["Si", 0.7537, 0.5036, 0.3049], ["Si", 0.125, 0.125, 0.2676], ["Si", 0.375, 0.375, 0.2676], ["Si", 0.125, 0.625, 0.2676], ["Si", 0.375, 0.875, 0.2676], ["Si", 0.625, 0.125, 0.2676], ["Si", 0.875, 0.375, 0.2676], ["Si", 0.625, 0.625, 0.2676], ["Si", 0.875, 0.875, 0.2676], ["Si", 0.0, 0.0, 0.2294], ["Si", 0.25, 0.25, 0.2294], ["Si", 0.0, 0.5, 0.2294], ["Si", 0.25, 0.75, 0.2294], ["Si", 0.5, 0.0, 0.2294], ["Si", 0.75, 0.25, 0.2294], ["Si", 0.5, 0.5, 0.2294], ["Si", 0.75, 0.75, 0.2294], ["Si", 0.125, 0.375, 0.1911], ["Si", 0.375, 0.125, 0.1911], ["Si", 0.125, 0.875, 0.1911], ["Si", 0.375, 0.625, 0.1911], ["Si", 0.625, 0.375, 0.1911], ["Si", 0.875, 0.125, 0.1911], ["Si", 0.625, 0.875, 0.1911], ["Si", 0.875, 0.625, 0.1911], ["Si", 0.0, 0.25, 0.1529], ["Si", 0.25, 0.0, 0.1529], ["Si", 0.0, 0.75, 0.1529], ["Si", 0.25, 0.5, 0.1529], ["Si", 0.5, 0.25, 0.1529], ["Si", 0.75, 0.0, 0.1529], ["Si", 0.5, 0.75, 0.1529], ["Si", 0.75, 0.5, 0.1529], ["Si", 0.125, 0.125, 0.1147], ["Si", 0.375, 0.375, 0.1147], ["Si", 0.125, 0.625, 0.1147], ["Si", 0.375, 0.875, 0.1147], ["Si", 0.625, 0.125, 0.1147], ["Si", 0.875, 0.375, 0.1147], ["Si", 0.625, 0.625, 0.1147], ["Si", 0.875, 0.875, 0.1147], ["Si", 0.9978, 0.0025, 0.0744], ["Si", 0.2464, 0.2542, 0.0755], ["Si", 0.9965, 0.5023, 0.0772], ["Si", 0.2487, 0.7528, 0.0754], ["Si", 0.5001, 0.003, 0.0761], ["Si", 0.749, 0.2489, 0.0758], ["Si", 0.4953, 0.5039, 0.0749], ["Si", 0.7469, 0.7542, 0.0755], ["Si", 0.1162, 0.3782, 0.0377], ["Si", 0.377, 0.1328, 0.0383], ["Si", 0.1263, 0.8805, 0.036], ["Si", 0.3696, 0.6286, 0.0348], ["Si", 0.6216, 0.3751, 0.0383], ["Si", 0.8719, 0.1267, 0.0345], ["Si", 0.6253, 0.8812, 0.0358], ["Si", 0.8744, 0.629, 0.0387], ["Si", 0.9736, 0.2778, 0.9972], ["Si", 0.2739, 0.9948, 0.9994], ["Si", 0.0147, 0.7351, 0.9997], ["Si", 0.2139, 0.5215, 0.9987], ["Si", 0.5151, 0.2369, 0.9975], ["Si", 0.726, 0.0246, 0.9939], ["Si", 0.4773, 0.7811, 0.998], ["Si", 0.763, 0.4865, 0.0023], ["Ba", 0.4642, 0.5239, 0.9377], ["Mg", 0.2087, 0.925, 0.5749], ["O", 0.2837, 0.6732, 0.7907], ["Mg", 0.6334, 0.7126, 0.4685], ["O", 0.1338, 0.1681, 0.5004], ["Mg", 0.6214, 0.6577, 0.7416], ["Ba", 0.4392, 0.9383, 0.7664], ["Ba", 0.2261, 0.9765, 0.6741], ["O", 0.2625, 0.7229, 0.4189], ["Ba", 0.7288, 0.2024, 0.7542], ["Ba", 0.0194, 0.0007, 0.9352], ["O", 0.5585, 0.3277, 0.808], ["Mg", 0.9712, 0.2512, 0.6686], ["Ba", 0.8089, 0.2972, 0.4746], ["O", 0.4048, 0.1289, 0.4992], ["O", 0.9804, 0.0696, 0.6699], ["O", 0.4817, 0.6269, 0.4875], ["O", 0.6747, 0.227, 0.4189], ["O", 0.6462, 0.547, 0.6892], ["Mg", 0.1802, 0.8202, 0.7861], ["O", 0.1269, 0.3548, 0.6602], ["O", 0.0629, 0.5803, 0.6043], ["Mg", 0.6063, 0.6778, 0.5901], ["Mg", 0.4115, 0.1802, 0.6021], ["Ba", 0.287, 0.5232, 0.4621], ["O", 0.0441, 0.8615, 0.5605], ["O", 0.4598, 0.9733, 0.6503], ["O", 0.9545, 0.7892, 0.9625], ["Ba", 0.4749, 0.0252, 0.9198], ["O", 0.5409, 0.8743, 0.4764], ["Mg", 0.5666, 0.161, 0.8361], ["Mg", 0.4738, 0.5999, 0.6738], ["O", 0.5499, 0.7252, 0.64], ["Mg", 0.0008, 0.4894, 0.6489], ["Mg", 0.3044, 0.4028, 0.665], ["O", 0.9978, 0.5305, 0.4288], ["O", 0.5265, 0.7436, 0.9571], ["O", 0.6175, 0.8676, 0.8812], ["O", 0.5703, 0.1618, 0.5754], ["Ba", 0.4513, 0.7087, 0.8479], ["O", 0.0137, 0.8485, 0.8021], ["Mg", 0.403, 0.4765, 0.5754], ["O", 0.359, 0.1063, 0.7219], ["O", 0.7603, 0.0734, 0.494], ["O", 0.6134, 0.6284, 0.3953], ["O", 0.4642, 0.449, 0.4162], ["Ba", 0.9408, 0.7742, 0.7337], ["Ba", 0.2291, 0.2628, 0.9222], ["Mg", 0.4302, 0.8389, 0.6155], ["O", 0.2565, 0.0939, 0.5839], ["Mg", 0.5979, 0.5076, 0.5085], ["O", 0.2395, 0.9806, 0.8052], ["Ba", 0.7261, 0.3115, 0.9241], ["O", 0.2103, 0.2698, 0.7969], ["Mg", 0.4689, 0.3708, 0.8564], ["O", 0.3788, 0.8916, 0.9876], ["Ba", 0.6816, 0.9786, 0.5637], ["O", 0.5175, 0.814, 0.5664], ["O", 0.3905, 0.8711, 0.3812], ["Mg", 0.2561, 0.1363, 0.8352], ["O", 0.9048, 0.6129, 0.6747], ["O", 0.5914, 0.6952, 0.7959], ["O", 0.2785, 0.6006, 0.5499], ["Mg", 0.5724, 0.8593, 0.6781], ["O", 0.7746, 0.754, 0.4295], ["Mg", 0.233, 0.6347, 0.6052], ["Mg", 0.7368, 0.6809, 0.6582], ["O", 0.8648, 0.0191, 0.7469], ["O", 0.1905, 0.8183, 0.7293], ["O", 0.2505, 0.8127, 0.6169], ["Ba", 0.3891, 0.3163, 0.7547], ["O", 0.243, 0.0563, 0.9593], ["O", 0.8554, 0.3341, 0.7018], ["O", 0.9064, 0.3557, 0.6191], ["Ba", 0.6778, 0.32, 0.6457], ["O", 0.7586, 0.5854, 0.4911], ["Mg", 0.1444, 0.8274, 0.4466], ["O", 0.0125, 0.2334, 0.9558], ["Mg", 0.8149, 0.0184, 0.6929], ["O", 0.2738, 0.9473, 0.4584], ["Ba", 0.7083, 0.5026, 0.8168], ["O", 0.8638, 0.3802, 0.9886], ["Ba", 0.749, 0.7379, 0.9313], ["Mg", 0.05, 0.9569, 0.8454], ["Ba", 0.1192, 0.31, 0.5919], ["Ba", 0.9849, 0.9883, 0.5011], ["Mg", 0.2545, 0.1244, 0.4609], ["Ba", 0.0921, 0.0968, 0.7577], ["Mg", 0.5096, 0.2429, 0.53], ["O", 0.6579, 0.1231, 0.6905], ["Mg", 0.5063, 0.2894, 0.439], ["Mg", 0.4141, 0.8711, 0.4361], ["O", 0.7025, 0.5296, 0.9632], ["O", 0.5815, 0.3391, 0.489], ["Mg", 0.9038, 0.6503, 0.4608], ["O", 0.7555, 0.8489, 0.6808], ["O", 0.7918, 0.601, 0.7546], ["O", 0.663, 0.146, 0.882], ["O", 0.4837, 0.7504, 0.7162], ["Ba", 0.7662, 0.8833, 0.8111], ["O", 0.6061, 0.467, 0.8806], ["O", 0.5736, 0.5256, 0.5626], ["Mg", 0.7428, 0.9947, 0.8927], ["O", 0.6087, 0.051, 0.7961], ["Mg", 0.271, 0.1757, 0.5347], ["O", 0.7787, 0.7006, 0.6022], ["O", 0.0142, 0.9379, 0.4255], ["O", 0.4053, 0.1946, 0.8624], ["O", 0.1167, 0.631, 0.988], ["Mg", 0.6343, 0.0209, 0.4594], ["Mg", 0.1434, 0.7334, 0.5322], ["O", 0.3493, 0.5147, 0.7083], ["O", 0.0536, 0.7281, 0.4837], ["Mg", 0.3913, 0.9518, 0.5034], ["Mg", 0.3167, 0.6761, 0.7348], ["O", 0.3415, 0.4905, 0.8669], ["O", 0.2858, 0.8465, 0.5307], ["O", 0.3183, 0.2507, 0.4247], ["O", 0.6184, 0.1299, 0.9848], ["O", 0.4202, 0.2627, 0.6511], ["O", 0.3587, 0.5265, 0.627], ["O", 0.3617, 0.3116, 0.5585], ["O", 0.7617, 0.9859, 0.9509], ["O", 0.2532, 0.4594, 0.96], ["Mg", 0.4804, 0.1216, 0.681], ["Ba", 0.8641, 0.5372, 0.5666], ["Mg", 0.8132, 0.5036, 0.7099], ["Mg", 0.4126, 0.7144, 0.5327], ["O", 0.1411, 0.1215, 0.3979], ["Ba", 0.9769, 0.8041, 0.627], ["O", 0.8651, 0.3599, 0.398], ["O", 0.8958, 0.9389, 0.8733], ["Ba", 0.1803, 0.4899, 0.823], ["O", 0.4734, 0.2828, 0.9561], ["O", 0.1355, 0.087, 0.8735], ["O", 0.5207, 0.0233, 0.4165]]}, "structure_after_r2scan": {"lattice_angstrom": [[10.88, 0.0, 0.0], [0.0, 10.88, 0.0], [0.0, 0.0, 35.576]], "sites_fractional": [["Si", 0.0344, 0.0148, 0.3866], ["Si", 0.242, 0.2263, 0.3847], ["Si", 0.9644, 0.472, 0.3889], ["Si", 0.2794, 0.7632, 0.3746], ["Si", 0.4879, 0.9863, 0.3735], ["Si", 0.7532, 0.2649, 0.3814], ["Si", 0.5195, 0.518, 0.3809], ["Si", 0.7258, 0.7254, 0.387], ["Si", 0.123, 0.3751, 0.3509], ["Si", 0.3728, 0.1297, 0.3411], ["Si", 0.1262, 0.8767, 0.3437], ["Si", 0.3803, 0.6164, 0.3404], ["Si", 0.6282, 0.3805, 0.3421], ["Si", 0.8785, 0.1197, 0.3494], ["Si", 0.6375, 0.8715, 0.3439], ["Si", 0.8711, 0.6196, 0.3483], ["Si", 0.0005, 0.2493, 0.3088], ["Si", 0.2494, 0.9998, 0.3043], ["Si", 0.9965, 0.7473, 0.3078], ["Si", 0.2441, 0.4935, 0.3068], ["Si", 0.5016, 0.2541, 0.3051], ["Si", 0.7572, 0.0017, 0.3067], ["Si", 0.5047, 0.751, 0.305], ["Si", 0.7532, 0.5038, 0.305], ["Si", 0.125, 0.125, 0.2676], ["Si", 0.375, 0.375, 0.2676], ["Si", 0.125, 0.625, 0.2676], ["Si", 0.375, 0.875, 0.2676], ["Si", 0.625, 0.125, 0.2676], ["Si", 0.875, 0.375, 0.2676], ["Si", 0.625, 0.625, 0.2676], ["Si", 0.875, 0.875, 0.2676], ["Si", 0.0, 0.0, 0.2294], ["Si", 0.25, 0.25, 0.2294], ["Si", 0.0, 0.5, 0.2294], ["Si", 0.25, 0.75, 0.2294], ["Si", 0.5, 0.0, 0.2294], ["Si", 0.75, 0.25, 0.2294], ["Si", 0.5, 0.5, 0.2294], ["Si", 0.75, 0.75, 0.2294], ["Si", 0.125, 0.375, 0.1911], ["Si", 0.375, 0.125, 0.1911], ["Si", 0.125, 0.875, 0.1911], ["Si", 0.375, 0.625, 0.1911], ["Si", 0.625, 0.375, 0.1911], ["Si", 0.875, 0.125, 0.1911], ["Si", 0.625, 0.875, 0.1911], ["Si", 0.875, 0.625, 0.1911], ["Si", 0.0, 0.25, 0.1529], ["Si", 0.25, 0.0, 0.1529], ["Si", 0.0, 0.75, 0.1529], ["Si", 0.25, 0.5, 0.1529], ["Si", 0.5, 0.25, 0.1529], ["Si", 0.75, 0.0, 0.1529], ["Si", 0.5, 0.75, 0.1529], ["Si", 0.75, 0.5, 0.1529], ["Si", 0.125, 0.125, 0.1147], ["Si", 0.375, 0.375, 0.1147], ["Si", 0.125, 0.625, 0.1147], ["Si", 0.375, 0.875, 0.1147], ["Si", 0.625, 0.125, 0.1147], ["Si", 0.875, 0.375, 0.1147], ["Si", 0.625, 0.625, 0.1147], ["Si", 0.875, 0.875, 0.1147], ["Si", 0.9981, 0.0012, 0.0749], ["Si", 0.2472, 0.2529, 0.0762], ["Si", 0.9971, 0.5008, 0.0774], ["Si", 0.249, 0.7518, 0.0758], ["Si", 0.5011, 0.0017, 0.0766], ["Si", 0.7494, 0.2474, 0.0761], ["Si", 0.4963, 0.5024, 0.0756], ["Si", 0.7483, 0.7525, 0.076], ["Si", 0.1169, 0.3746, 0.0386], ["Si", 0.3753, 0.1296, 0.0392], ["Si", 0.1244, 0.8778, 0.0367], ["Si", 0.3702, 0.6254, 0.0362], ["Si", 0.6207, 0.3727, 0.0391], ["Si", 0.8714, 0.1233, 0.0351], ["Si", 0.6255, 0.8779, 0.0369], ["Si", 0.8736, 0.6265, 0.0391], ["Si", 0.974, 0.2741, 0.9986], ["Si", 0.2731, 0.9895, 0.0009], ["Si", 0.0153, 0.7307, 0.0005], ["Si", 0.2159, 0.5184, 0.0006], ["Si", 0.5142, 0.2328, 0.9993], ["Si", 0.7243, 0.0205, 0.9955], ["Si", 0.4774, 0.7764, 0.0002], ["Si", 0.7632, 0.4822, 0.0033], ["Ba", 0.4646, 0.5192, 0.9385], ["Mg", 0.2009, 0.9224, 0.5748], ["O", 0.2813, 0.6661, 0.7915], ["Mg", 0.6241, 0.7105, 0.4672], ["O", 0.1228, 0.1725, 0.5001], ["Mg", 0.6149, 0.638, 0.7433], ["Ba", 0.4241, 0.9328, 0.7654], ["Ba", 0.2099, 0.9634, 0.6739], ["O", 0.2568, 0.7233, 0.4186], ["Ba", 0.7228, 0.1858, 0.7554], ["Ba", 0.0163, 0.9961, 0.9357], ["O", 0.558, 0.316, 0.8085], ["Mg", 0.958, 0.2392, 0.6659], ["Ba", 0.803, 0.3, 0.4737], ["O", 0.3939, 0.1306, 0.4995], ["O", 0.9622, 0.0567, 0.6672], ["O", 0.472, 0.6278, 0.4871], ["O", 0.6723, 0.2262, 0.4186], ["O", 0.6362, 0.5303, 0.6899], ["Mg", 0.1695, 0.8083, 0.786], ["O", 0.114, 0.3452, 0.6592], ["O", 0.0497, 0.5713, 0.6032], ["Mg", 0.5948, 0.6703, 0.5909], ["Mg", 0.3999, 0.1822, 0.601], ["Ba", 0.2786, 0.5203, 0.4582], ["O", 0.0359, 0.8597, 0.5602], ["O", 0.4432, 0.9561, 0.6554], ["O", 0.9551, 0.7821, 0.9627], ["Ba", 0.4693, 0.0137, 0.9193], ["O", 0.5352, 0.8762, 0.4775], ["Mg", 0.5612, 0.1489, 0.8367], ["Mg", 0.4643, 0.5851, 0.6739], ["O", 0.5395, 0.7128, 0.6415], ["Mg", 0.9883, 0.4809, 0.6477], ["Mg", 0.2919, 0.3931, 0.6649], ["O", 0.9939, 0.5286, 0.4299], ["O", 0.527, 0.7369, 0.9595], ["O", 0.6136, 0.8586, 0.8824], ["O", 0.5606, 0.1599, 0.5755], ["Ba", 0.4447, 0.6932, 0.8473], ["O", 0.0066, 0.8069, 0.8071], ["Mg", 0.3922, 0.4759, 0.5745], ["O", 0.3391, 0.1046, 0.7233], ["O", 0.7537, 0.0731, 0.4936], ["O", 0.6074, 0.6323, 0.3973], ["O", 0.4638, 0.4491, 0.4169], ["Ba", 0.9324, 0.7599, 0.7344], ["Ba", 0.2303, 0.2578, 0.924], ["Mg", 0.4201, 0.8298, 0.6173], ["O", 0.2461, 0.0928, 0.5837], ["Mg", 0.5874, 0.5073, 0.5076], ["O", 0.2161, 0.9752, 0.8041], ["Ba", 0.7203, 0.301, 0.9261], ["O", 0.1972, 0.2671, 0.7989], ["Mg", 0.4639, 0.3609, 0.8563], ["O", 0.3776, 0.8857, 0.9898], ["Ba", 0.664, 0.9746, 0.5575], ["O", 0.5056, 0.8063, 0.5681], ["O", 0.3885, 0.8695, 0.3815], ["Mg", 0.2443, 0.1292, 0.836], ["O", 0.8944, 0.6004, 0.6755], ["O", 0.5927, 0.6713, 0.7982], ["O", 0.2681, 0.6003, 0.5498], ["Mg", 0.5621, 0.8446, 0.6804], ["O", 0.7677, 0.7594, 0.4301], ["Mg", 0.2195, 0.6296, 0.6046], ["Mg", 0.7265, 0.6674, 0.6592], ["O", 0.8656, 0.0046, 0.7476], ["O", 0.1836, 0.8058, 0.7296], ["O", 0.2391, 0.8071, 0.6169], ["Ba", 0.381, 0.3146, 0.7565], ["O", 0.2407, 0.0492, 0.9606], ["O", 0.8465, 0.3164, 0.7021], ["O", 0.8928, 0.3451, 0.6182], ["Ba", 0.6657, 0.3041, 0.6464], ["O", 0.7503, 0.5857, 0.4911], ["Mg", 0.1365, 0.8287, 0.4451], ["O", 0.0138, 0.229, 0.9572], ["Mg", 0.805, 0.0044, 0.6937], ["O", 0.266, 0.9489, 0.4574], ["Ba", 0.7156, 0.4876, 0.819], ["O", 0.8655, 0.3774, 0.99], ["Ba", 0.7471, 0.7315, 0.9324], ["Mg", 0.0449, 0.9421, 0.8447], ["Ba", 0.1107, 0.3135, 0.59], ["Ba", 0.9772, 0.9863, 0.5002], ["Mg", 0.2417, 0.1264, 0.4595], ["Ba", 0.0906, 0.103, 0.7553], ["Mg", 0.5001, 0.2438, 0.5298], ["O", 0.6432, 0.1091, 0.693], ["Mg", 0.5018, 0.2867, 0.4384], ["Mg", 0.4083, 0.8709, 0.4362], ["O", 0.7017, 0.5228, 0.964], ["O", 0.5744, 0.3379, 0.4889], ["Mg", 0.8967, 0.6518, 0.4602], ["O", 0.7446, 0.8342, 0.6833], ["O", 0.7866, 0.5803, 0.7554], ["O", 0.6571, 0.1372, 0.8831], ["O", 0.479, 0.7362, 0.7194], ["Ba", 0.7564, 0.8644, 0.8136], ["O", 0.6027, 0.4535, 0.8815], ["O", 0.5649, 0.5198, 0.5624], ["Mg", 0.7388, 0.987, 0.894], ["O", 0.5981, 0.0339, 0.7973], ["Mg", 0.2608, 0.1738, 0.5342], ["O", 0.7672, 0.6878, 0.6031], ["O", 0.0069, 0.9418, 0.4252], ["O", 0.3985, 0.1833, 0.8624], ["O", 0.1188, 0.6275, 0.9893], ["Mg", 0.636, 0.0155, 0.4573], ["Mg", 0.1352, 0.7339, 0.5309], ["O", 0.3402, 0.5028, 0.7089], ["O", 0.0449, 0.7327, 0.4828], ["Mg", 0.3797, 0.9546, 0.5019], ["Mg", 0.3109, 0.6652, 0.7352], ["O", 0.3336, 0.4801, 0.8658], ["O", 0.2777, 0.848, 0.5301], ["O", 0.3131, 0.2534, 0.4248], ["O", 0.6179, 0.1266, 0.9868], ["O", 0.4117, 0.2542, 0.6514], ["O", 0.3439, 0.5186, 0.6269], ["O", 0.351, 0.3105, 0.5585], ["O", 0.7591, 0.98, 0.9525], ["O", 0.2576, 0.4545, 0.9624], ["Mg", 0.4644, 0.1114, 0.6821], ["Ba", 0.847, 0.527, 0.5655], ["Mg", 0.8055, 0.4869, 0.7098], ["Mg", 0.4021, 0.7144, 0.532], ["O", 0.1361, 0.1244, 0.3992], ["Ba", 0.9601, 0.7997, 0.6251], ["O", 0.8613, 0.3606, 0.3986], ["O", 0.8907, 0.9321, 0.8736], ["Ba", 0.1652, 0.4901, 0.8234], ["O", 0.4719, 0.2785, 0.9578], ["O", 0.1305, 0.072, 0.8749], ["O", 0.5165, 0.0222, 0.4168]]}, "definitions": "The barrier for holes is the channel's valence edge less the insulator's, and that for electrons is the insulator's conduction edge less the channel's. By our own rule, the glass's valence edge passes over one filled level for every 20 anions, which in oxides usually puts it 0.2 to 0.7 eV under the highest, and with nitrogen can put it further. Its conduction edge passes over up to as many empty levels that are spread over fewer than ten atoms.", "run_times": ["r²SCAN and HSE06 on the channel's crystal in our DFT code (8 atoms): 26 s on 16 vCPUs (Intel Xeon).", "melt, quench and vibrations of the glass with PET-MAD, 6 runs (110 atoms): 2,483 to 2,905 s each on 4 vCPUs (AMD EPYC).", "r²SCAN relaxation of the glass in our DFT code, 6 runs (110 atoms): 106 to 374 s each on 16 vCPUs (AMD EPYC, Intel Xeon).", "levels of the glass in our DFT code, once with HSE06 and twice with dielectric-dependent PBE0, 6 runs (110 atoms): 576 to 788 s each on 16 vCPUs (AMD EPYC, Intel Xeon).", "melt and quench of the insulator on the channel with PET-MAD, 10 runs (224 atoms): 533 to 1,401 s each on 16 vCPUs (AMD EPYC, Intel Xeon).", "r²SCAN relaxation of the stack in our DFT code, 10 runs (224 atoms): 156 to 349 s each on 16 vCPUs (AMD EPYC, Intel Xeon)."]}